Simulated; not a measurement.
{"formula": "KUO3", "space_group": "Pm-3m", "property": "effective masses", "method": {"name": "r²SCAN+U without spin–orbit coupling or phonons, as the bare bands' conductivity masses, averaged over each edge's carriers at 300 K", "program": "The DFT code and BoltzTraP2 26.3.1"}, "notes": ["The distance to the next band is the least at one k-point, among the states within 0.1 eV of the edge.", "The moments are held in their order, which a real crystal may have lost at 300 K. Another order, even of nearly the same energy, can halve or double a heavy mass.", "Values are capped at 50 mₑ. A heavier mass is only rough, and the interpolation's noise can make it far too light.", "These masses can depend strongly on the U, and with the same U two codes differed by a quarter in one of our tests. Real carriers in such a crystal may hop as small polarons, which are left out.", "In reality an actinide's 5f bands are much changed by spin–orbit coupling and by correlation, which are left out, so the figures for any edge that is made of them are only a rough guide.", "The remaining notes are on the crystal's structure and ground state.", "The ground state's moments on uranium are the spins alone, without the orbital moments that spin–orbit coupling brings. The real moments on uranium, and their order, may be quite different, or they may vanish.", "In our tests on UO₂, CeO₂ and CeF₃, the gap in r²SCAN+U was about 1 to 3 eV too narrow (against the measured gaps in Chen and Kaltsoyannis, J. Phys. Chem. C 126, 11426, 2022; Lukens et al., Chemical Science, 2023; and Itoh et al., Journal of Luminescence, 2009).", "With spin–orbit coupling a gap in r²SCAN+U is usually too narrow, so it needn't be nearer the real one than the gap without.", "r²SCAN+U can choose the wrong magnetic order, or give one to a crystal that really has none."], "caution": "Some of these results are doubtful; see the notes after them.", "structure": {"cell": {"a": 4.308}, "sites": [["K", "1a", 0, 0, 0], ["U", "1b", 0.5, 0.5, 0.5], ["O", "3c", 0, 0.5, 0.5]], "relaxed_in": "r²SCAN+U (U = 1 eV on uranium)", "starting_structure": "a calculated one from the Materials Project"}, "values": {"electron_mass_mₑ": 2.0, "electron_density_of_states_mass_mₑ": 4.6, "effective_density_of_conduction_states_at_300_K_per_cm3": 2.5e+20, "distance_to_the_next_conduction_band_of_its_spin_eV": 0.0, "hole_mass_mₑ": "over 50", "hole_density_of_states_mass_mₑ": "over 50", "distance_to_the_next_valence_band_of_its_spin_eV": 0.96}, "ground_state": {"method": "r²SCAN+U", "program": "dft", "energy_above_hull_meV_per_atom": 0, "magnetic_order": "antiferromagnetic"}, "notes_on_the_results": {"notes": ["Three bands of one spin meet at the conduction bottom.", "Holes: 1700 mₑ in all directions. Their density-of-states mass, with all bands and valleys, is 57 mₑ. At the edge's own wavevector, the next band of its spin lies 1.56 eV lower. Among the states within 0.1 eV of the edge, that vertical distance falls to about 0.96 eV.", "The magnetic cell is twice as large as the crystal's primitive cell. That folds the bands, so the next band can be the same one, brought from another wavevector."], "on_the_method": {"known_error": "We have no test on magnets or on bands as narrow as its holes', whose masses depend strongly on the functional and the U, and whose real carriers often hop as small polarons."}}, "run_times": {"this_property": ["r²SCAN+U single point with band energies, 2 runs (10 atoms, 6×6×6 k-mesh, spin-polarised): 16 s (bands at 1 k-point) and 20 s (bands at 20 k-points) on 4 vCPUs (AMD EPYC).", "r²SCAN+U single point with band energies, 4 runs (10 atoms, 6×6×6 k-mesh, spin-polarised): from 9 s (bands at 96 k-points) to 57 s (bands at 320 k-points) on 16 vCPUs, summing to 99 s.", "BoltzTraP2, band interpolation and Boltzmann transport (10 atoms, 14 bands, 193 irreducible k-points): 13 s on 4 vCPUs (AMD EPYC).", "Together these used 30 vCPU-minutes."]}}